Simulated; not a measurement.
{"formula": "Bi", "space_group": "Im-3m", "property": "lattice thermal conductivity", "of": {"temperature_K": 300}, "method": {"name": "harmonic phonons by finite displacements in r²SCAN+rVV10", "program": "Our DFT code for the forces and phonopy 4.13 for the interpolation, with our own scripts for the force constants and sums", "known_error": "In our tests of r²SCAN, 11 of 136 crystals with a measured structure had an imaginary mode, and in 7 crystals whose lowest mode was at 20i to 73i cm⁻¹, VASP's lay within 9 cm⁻¹ of it."}, "notes": ["The electrons are smeared by 0.15 eV, which weakens any anomaly that comes from the Fermi surface.", "In a metal an imaginary mode can depend on the functional: in our test on a compound without moments, one of about 70i cm⁻¹ in r²SCAN was a real 75 in PBEsol.", "The k-points can move a metal's low modes far: in our tests a denser mesh raised one by half in one metal, and made a large imaginary one real in another.", "The vibrations are calculated without spin–orbit coupling, which can shift them with such heavy atoms."], "caution": "Some of these results are doubtful; see the notes after them.", "values": {"conductivity_W_per_m_K": null}, "structure": {"cell": {"a": 3.939}, "sites": [["Bi", "2a", 0, 0, 0]], "relaxed_in": "r²SCAN+rVV10", "starting_structure": "a calculated one from the Materials Project"}, "ground_state": {"method": "r²SCAN+rVV10", "program": "our DFT code", "energy_above_hull_meV_per_atom": 187, "magnetic_order": "none"}, "notes_on_the_results": {"notes": ["No conductivity was calculated, since the Boltzmann equation needs every phonon to be real.", "The imaginary modes weren't calculated again with more k-points, although too few can make one where the bands are steep.", "There are imaginary modes at 2 of the 8 wavevectors that were calculated. The lowest calculated mode is 45i cm⁻¹ at N. It moves the atoms mostly across the wavevector. So the crystal, as calculated, would distort at 0 K, unless zero-point motion prevents it. Heat can make such a structure stable, which harmonic phonons can't show.", "The remaining notes are on the crystal's structure and ground state.", "Another structure of this formula, a measured one (COD 9009658) in space group R-3m, lies 187 meV per atom below the crystal."]}, "run_times": {"this_property": ["Our DFT code, r²SCAN+rVV10 single point, 4 runs: from 5 s (1 atom, 6,912 k-points) to 17 s (2 atoms, 3,456 k-points) on 4 vCPUs (AMD EPYC), summing to 35 s.", "Our DFT code, r²SCAN+rVV10 single point, 7 runs: from 13 s (2 atoms, 3,456 k-points) to 41 s (4 atoms, 1,728 k-points) on 16 vCPUs (AMD EPYC), summing to 3.0 min.", "phonopy, phonon spectrum and thermal properties from given force constants (1 atom): 2 s on 4 vCPUs (AMD EPYC).", "phonopy, phonon density of states from given force constants (1 atom): 2 s on 4 vCPUs (AMD EPYC).", "Together these used 51 vCPU-minutes."]}}